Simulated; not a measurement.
{"formula": "V6ZnGa2", "space_group": "P-1", "property": "altermagnetism and spin splitting", "method": {"name": "r²SCAN", "program": "dft", "known_error": "Its classing of a given order agreed with a second analysis for all 137 antiferromagnets in our tests, so it is as sure as the calculated order and structure."}, "notes": ["In the calculated order, spins are opposed in all of the V1–V3 pairs at 2.53 Å and in all of the V1–V1 pairs at 2.56 Å. An element's sites are numbered as they come in the structure. The real crystal's pattern can be another.", "The remaining notes are on the crystal's structure and ground state.", "r²SCAN can give a metal moments that are too large, or that the real one lacks, and can choose the wrong order."], "values": {"is_altermagnet": false, "largest_spin_moment_within_a_sphere_μB": 1.33}, "structure": {"cell": {"a": 2.594, "b": 6.685, "c": 7.42, "alpha": 102.56, "beta": 92.06, "gamma": 93.41}, "sites": [["V", "2i", 0.2512, 0.6547, 0.1059], ["V", "2i", 0.4008, 0.9975, 0.6728], ["V", "2i", 0.449, 0.3439, 0.2323], ["Zn", "1a", 0, 0, 0], ["Ga", "2i", 0.05, 0.3126, 0.5577]], "relaxed_in": "r²SCAN", "starting_structure": "a calculated one from the Alexandria database"}, "ground_state": {"method": "r²SCAN", "program": "dft", "energy_above_hull_meV_per_atom": 118, "magnetic_order": "antiferromagnetic"}, "notes_on_the_results": {"notes": ["It isn't an altermagnet, since a translation takes one spin's atoms to the other's, which makes the two spins' bands the same at every k-point. None of the orders that were searched is one."]}}